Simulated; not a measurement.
{"fragment": "CH2C", "formula": "C2H2", "face": "Al₃Ti(110)", "about": "Part of a network of reactions for the thermal atomic layer deposition of Al3Ti on itself. The slab was cut from the crystal at rev-vdW-DF2's lattice (a = 3.833, c = 8.610 Å), and is 8.1 Å thick, with its lowest 57% of atoms held and Al outermost. In rev-vdW-DF2 it had the lowest surface energy of 23 endings of 9 low-index faces that aren't polar, each in its smallest cell, at chemical potentials midway between those of the film's equilibria with its two neighbouring solids. In rev-vdW-DF2's tests of this slab with Cl, CO and an adatom, a finer k-mesh than the energies' moved an energy of adsorption by up to 0.03 eV (1.9%), a wider cell (where the site was the same) by 0.007 eV (0.5%), and more held layers by 0.07 eV (4.5%), where the percentages are of those energies' mean size.", "method": "Plane-wave PAW DFT. rev-vdW-DF2 made the structures and vibrations, from starts that learned potentials proposed, and r²SCAN+rVV10, optB88-vdW and RPBE are single points on those structures. optB88-vdW is close kin to rev-vdW-DF2, so their agreement shows little, and RPBE has no dispersion, so it binds large fragments too weakly. A star marks what is adsorbed. Each fragment is alone in its cell on a clean face, where a film that grows is crowded and rough. Energies are electronic, with no zero-point energy unless they say so. The slab is Al66Ti18, with its lowest 48 atoms held, in a cell of 1.40 nm² by 25 Å, with a dipole correction. Its k-mesh is 2×2 shifted for structures and 3×3 shifted for energies, which are extrapolated from a Gaussian smearing of 0.2 eV. Each energy had a search for lower electronic states. rev-vdW-DF2's also tested for a magnet, and the other methods have spin only where it found one. Free molecules and solids were relaxed in rev-vdW-DF2 too, in cells and meshes of their own, and each method has one cutoff for them and the slab. Atoms count as bonded within 1.22 times the sum of their covalent radii plus 0.1 Å, and hollows of different stacking aren't told apart. Wavenumbers are with the slab held still, so by the reduced mass the stretch of a bond to one of its atoms is too low, by up to about half where that atom is much the lighter.", "search": "The learned potential PET-MAD relaxed 40 starts, which were made by docking it at random sites. It then tried 16 changes to the lowest. Another learned potential relaxed 96 more starts. DFT relaxed 3 of the proposed structures.", "known_errors": ["Against 9 binding energies of H, O and small molecules on Ru, Rh and Ir, derived from measurements, the mean absolute error was 0.33 eV (29% of the mean size) in rev-vdW-DF2, 0.49 (43%) in r²SCAN+rVV10, 0.33 (29%) in optB88-vdW and 0.29 (25%) in RPBE. In rev-vdW-DF2, all of them were too strong. RPBE's error is mostly that of NH₃ and two alkanes, which it binds too weakly or not at all. In rev-vdW-DF2, 7 differences between them of over 0.2 eV (0.61 on average) were 25% off, and 100% had the right sign. So rev-vdW-DF2 missed our pass mark (0.2 eV and 25%, with differences under 50% off and 85% right in sign). Trends between faces are barely tested. No measured case had a halogen, a precursor or a large ligand, or was on Mo or a compound.", "A random 75 early fragments were searched again, about three times as hard and from another seed. In rev-vdW-DF2 that found a state over 0.1 eV lower (3% of a mean formation energy) in 6 of them, by at most 0.8 eV. The larger ones among them had had about 50 to 65 starts on PET-MAD, where later ones have 112."], "formation_energy_eV": {"reaction": "2 CH4(g) → CH2C* + 3 H2(g)", "rev-vdW-DF2": 2.3, "r²SCAN+rVV10": 2.61, "optB88-vdW": 2.23, "RPBE": 3.01, "range": "0.78 eV, 31% of their mean size (0.38 eV without RPBE)", "signs": "agree"}, "in_rev-vdW-DF2": {"bonded": "C to 2 Al and 1 Ti; C to 1 Ti", "bonds_to_the_slab_Å": {"C1–Al(s)": [1.96, 1.96], "C1–Ti(s)": [2.19], "C2–Ti(s)": [2.56]}, "own_bonds_Å": {"C1–C2": 1.4, "C2–H3": 1.1, "C2–H4": 1.1}, "bader_charge_e": -1.86, "bader_charges_e": {"C1": -1.63, "C2": -0.23, "H3": 0.0, "H4": 0.0}, "work_function_eV": {"clean": 4.3, "with_it": 4.19}, "d_band_centre_of_the_bonded_atoms_when_clean_eV": 1.23, "largest_move_of_a_slab_atom_Å": 0.22, "wavenumbers_cm-1": "164 184 378 392 485 671 855 1022 1239 1414 2925 2977", "poses_and_their_eV_above_it_on_the_structures_mesh": [["C to 2 Al and 1 Ti; C to 1 Ti", 0.0], ["C to 3 Al and 1 Ti; C to 1 Al", 0.22], ["C to 2 Al and 1 Ti; C to 1 Al", 0.23]], "structure_Å": "C1 0.00 0.00 0.73; C2 0.01 -1.22 1.42; H3 0.92 -1.59 1.91; H4 -0.91 -1.60 1.92; Ti(s) 0.00 -1.15 -1.13; Al(s) 1.47 1.13 0.10; Al(s) -1.47 1.12 0.10"}, "run_times": ["a search for a fragment's poses with the learned potential PET-MAD (88 atoms): 174 s on 16 vCPUs (Intel Xeon).", "relaxations with a learned potential, and not DFT (88 atoms): 12 s on one shared H100.", "rev-vdW-DF2 relaxation of a slab, 4 runs (84 to 88 atoms): 22 to 127 s each on 16 vCPUs (AMD EPYC, Intel Xeon).", "rev-vdW-DF2 single point on a slab, with a search for lower electronic states, 3 runs (84 to 88 atoms): 16 to 228 s each on 16 vCPUs (AMD EPYC).", "r²SCAN+rVV10 single point on a slab, with a search for lower electronic states, 2 runs (84 to 88 atoms): 87 to 156 s each on 16 vCPUs (AMD EPYC).", "optB88-vdW single point on a slab, with a search for lower electronic states, 2 runs (84 to 88 atoms): 23 to 85 s each on 16 vCPUs (AMD EPYC, Intel Xeon).", "RPBE single point on a slab, with a search for lower electronic states, 2 runs (84 to 88 atoms): 21 to 110 s each on 16 vCPUs (AMD EPYC, Intel Xeon).", "rev-vdW-DF2 force constants of an adsorbate by finite differences in the DFT code (88 atoms): 740 s on 16 vCPUs (Intel Xeon)."]}